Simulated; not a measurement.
{"formula": "La2PdCu3", "space_group": "Pmm2", "property": "relaxed structure and formation energy", "method": {"name": "r²SCAN", "program": "dft", "known_error": "On alloys and other crystals with few anions or none in our tests, it missed measured formation enthalpies by 0.05 eV per atom and volumes by 1.5% on average. Its competing phases and elements may have used any of our builds. Put on one zero, their energies agreed within 0.13 meV per atom in nine of ten, but about one magnetic run in fifty ended in another state."}, "notes": ["A learned potential took the relaxation's first steps, and DFT finished it. No distortion of lower symmetry was looked for, except any that an order of spins or orbitals brings, so the crystal may be unstable against one.", "The hull is built from a list of measured and predicted phases of these elements, in the same method. Most of those were relaxed by a learned potential and then loosely by DFT, which in a few left the potential's cell as it was.", "In our tests the cohesive energies of 22 transition metals missed by 0.4 eV per atom on average, and a compound carries its elements' errors in proportion.", "The states at the Fermi level are averaged over about 0.1 eV.", "A label such as La1 counts that element's sites, in the structure's order.", "The formation energy is relative to double hcp La, fcc Pd (ferromagnetic in r²SCAN, unlike the real metal; the moments lower that metal by about 10 meV per Pd atom) and fcc Cu."], "structure": {"cell": {"a": 3.891, "b": 4.294, "c": 7.591}, "sites": [["La", "1a", 0, 0, 0], ["La", "1b", 0, 0.5, 0.4942], ["Pd", "1c", 0.5, 0, 0.3359], ["Cu", "1c", 0.5, 0, 0.6744], ["Cu", "1d", 0.5, 0.5, 0.1512], ["Cu", "1d", 0.5, 0.5, 0.8289]], "relaxed_in": "r²SCAN", "before_relaxation": {"source": "a calculated one from the Alexandria database", "space_group": "Pmm2", "cell": {"a": 3.864, "b": 4.372, "c": 7.616}, "sites": [["La", "1a", 0, 0, 0], ["La", "1b", 0, 0.5, 0.4928], ["Pd", "1c", 0.5, 0, 0.3337], ["Cu", "1c", 0.5, 0, 0.6744], ["Cu", "1d", 0.5, 0.5, 0.1511], ["Cu", "1d", 0.5, 0.5, 0.8268]]}}, "values": {"formation_energy_eV_per_atom": -0.381, "energy_above_hull_meV_per_atom": 11, "cohesive_energy_eV_per_atom": 4.32, "band_gap_eV": 0.0, "states_at_fermi_level_per_eV_per_atom": 0.7, "unenhanced_sommerfeld_coefficient_mJ_per_K2_per_mol_of_atoms": 1.65, "density_g_per_cm3": 7.53, "volume_Å3_per_atom": 21.14, "magnetic_order": "none", "dimensions_of_bonding": 3, "is_polar": true, "nearest_neighbours_Å": {"Cu–Cu": 2.45, "Pd–Cu": 2.56, "La–Cu": 3.12, "La–Pd": 3.14}, "neighbours": {"La1": "10 Cu (4 at 3.12, 2 at 3.15 and 4 at 3.18 Å), 2 Pd at 3.21 Å and 2 La at 3.89 Å", "La2": "4 Pd at 3.14 Å, 8 Cu (6 at 3.20 and 2 at 3.25 Å) and 2 La at 3.89 Å", "Pd": "3 Cu (2 at 2.56 and 1 at 2.57 Å) and 6 La (4 at 3.14 and 2 at 3.21 Å)", "Cu1": "2 Cu at 2.45 Å, 1 Pd at 2.57 Å and 6 La (2 at 3.15 and 4 at 3.20 Å)", "Cu2": "1 Cu at 2.45 Å, 2 Pd at 2.56 Å and 6 La (4 at 3.12 and 2 at 3.25 Å)", "Cu3": "3 Cu at 2.45 Å and 6 La (4 at 3.18 and 2 at 3.20 Å)"}, "shortest_distances_of_other_pairs_Å": {"Pd–Pd": 3.89}, "lowest_mixture_of_other_formulas": [{"formula": "LaCu2", "space_group": "P6/mmm", "share_of_atoms": 0.333, "formation_energy_eV_per_atom": -0.195, "structure_is_from": "the Materials Project"}, {"formula": "LaCu5", "space_group": "P6/mmm", "share_of_atoms": 0.333, "formation_energy_eV_per_atom": -0.137, "structure_is_from": "the Materials Project"}, {"formula": "LaPd", "space_group": "Cmcm", "share_of_atoms": 0.333, "formation_energy_eV_per_atom": -0.844, "structure_is_from": "the Materials Project"}], "energy_above_that_mixture_meV_per_atom": 11}, "notes_on_the_results": {"notes": ["Another structure of this formula, one from Alexandria in space group Fmmm, lies 1 meV per atom below the crystal, which counts as a tie, and has nearly the same volume.", "No lower state came from starting with parallel or opposed spins."]}, "run_times": {"relaxation_and_ground_state": ["The learned potential PET-MAD, first guess at the structure, which DFT may not use (6 atoms): 15 s on 4 vCPUs (AMD EPYC).", "r²SCAN single point, 18 runs: from 9 s (6 atoms, 256 k-points, light settings) to 50 s (12 atoms, 140 k-points, spin-polarised, light settings) on 4 vCPUs (AMD EPYC), summing to 7.5 min.", "r²SCAN single point (12 atoms, 120 k-points, spin-polarised, light settings): 15 s on 16 vCPUs (AMD EPYC).", "r²SCAN relaxation (6 atoms, 320 k-points, 6 steps): 29 s on 4 vCPUs (AMD EPYC).", "r²SCAN single point with band energies (6 atoms, 336 k-points, bands at 296 k-points): 11 s on 16 vCPUs (AMD EPYC).", "Together these used 40 vCPU-minutes."]}}